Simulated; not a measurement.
{"formula": "C10H7ClN4", "space_group": "P-1", "property": "Bader charges", "method": {"name": "r²SCAN+rVV10, with Bader's analysis of the density", "program": "our DFT code", "known_error": "In our tests on over 100 crystals, our DFT code's and VASP's mean charges of an element differed by 0.01 e in the median, and by about 0.3 e at most, in perchlorates, where our DFT code's match a calculation with all the electrons."}, "notes": ["Sites are numbered by element in the order of the structure's list, and are given only where an element's atoms differ by 0.05 e or more.", "A Bader charge is not an oxidation state: in a salt it's usually smaller, and in an alloy it also counts how the atoms share the space.", "Our own script averages the atoms' charges, and gives any maximum of the density on a bond between two like atoms of a non-metal or metalloid to those atoms.", "The remaining notes are on the crystal's structure and ground state.", "In a crystal of molecules, the gap in r²SCAN+rVV10 was typically 35 to 45% narrower than by G₀W₀ in our tests."], "values": {"mean_charges_e": {"C": 0.16, "H": 0.06, "N": -0.44, "Cl": -0.25}, "charges_of_unlike_sites_e": {"C1": -0.04, "C2": 0.78, "C3": 0.5, "C4": -0.06, "C5": 0.05, "C6": 0.0, "C7": 0.0, "C8": 0.39, "C9": -0.02, "C10": -0.01, "H1": 0.12, "H2": 0.06, "H3": 0.02, "H4": 0.08, "H5": 0.08, "H6": 0.05, "H7": 0.01, "N1": -1.29, "N2": -0.45, "N3": -0.16, "N4": 0.14}, "mean_basin_volumes_Å3": {"C": 9.4, "H": 6.8, "N": 14.4, "Cl": 31.0}}, "structure": {"cell": {"a": 6.675, "b": 7.499, "c": 9.811, "alpha": 76.19, "beta": 82.38, "gamma": 77.09}, "sites": [["C", "2i", 0.1553, 0.2583, 0.1484], ["C", "2i", 0.1806, 0.21, 0.7946], ["C", "2i", 0.1861, 0.1763, 0.0301], ["C", "2i", 0.1912, 0.148, 0.2798], ["C", "2i", 0.247, 0.018, 0.7986], ["C", "2i", 0.2517, 0.9783, 0.0503], ["C", "2i", 0.2566, 0.9511, 0.3011], ["C", "2i", 0.2824, 0.9013, 0.9283], ["C", "2i", 0.2842, 0.8693, 0.1865], ["C", "2i", 0.2977, 0.8355, 0.4454], ["H", "2i", 0.1016, 0.409, 0.1323], ["H", "2i", 0.1692, 0.2133, 0.3698], ["H", "2i", 0.1629, 0.8585, 0.5205], ["H", "2i", 0.2667, 0.9658, 0.703], ["H", "2i", 0.3323, 0.7188, 0.2005], ["H", "2i", 0.3388, 0.6863, 0.4462], ["H", "2i", 0.4256, 0.8726, 0.4849], ["N", "2i", 0.1508, 0.2902, 0.901], ["N", "2i", 0.349, 0.7064, 0.9482], ["N", "2i", 0.3924, 0.6444, 0.84], ["N", "2i", 0.4393, 0.5737, 0.7481], ["Cl", "2i", 0.1308, 0.3564, 0.6295]], "relaxed_in": "r²SCAN+rVV10", "starting_structure": "a measured one from the Crystallography Open Database"}, "ground_state": {"method": "r²SCAN+rVV10", "program": "our DFT code", "energy_above_hull_meV_per_atom": 342, "magnetic_order": "none"}, "notes_on_the_results": {"notes": ["The remaining notes are on the crystal's structure and ground state.", "Its volume ends 7% smaller than in the measured structure from which it began. The calculation leaves out thermal and zero-point expansion."]}, "run_times": {"this_property": ["Our DFT code, r²SCAN+rVV10 single point with Bader charges (44 atoms, 90 k-points): 33 s on 16 vCPUs (Intel Xeon)."]}}